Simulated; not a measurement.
{"formula": "Sc4AsTe3", "space_group": "Cmmm", "property": "shifts of the vibrations at Γ with pressure", "method": {"name": "harmonic modes at Γ, from force constants by perturbation theory in r²SCAN, in cells with 2% less and more volume, with the shape and atoms relaxed", "program": "The DFT code, with our own scripts for the modes and their slopes", "known_error": "In our only test on a metal, Sb, the slope was nearly twice the measured one, while in 14 insulators without moments, half of 62 measured slopes, all under 10 cm⁻¹ per GPa, were met within 0.4."}, "notes": ["A Grüneisen parameter is −d ln ν/d ln V, and a slope is that times the frequency over the bulk modulus, both at zero pressure and 0 K.", "In our tests, two codes' Grüneisen parameters differed by up to 0.15 for lines above 170 cm⁻¹, and mostly by up to 0.4 for those from 90 to 150, and none under 90 was compared. For a line near 90 cm⁻¹ that pressure softens fast, they were −5.9 and −4.4.", "In our tests on 20 non-magnetic metals in r²SCAN, 1.5 times the k-points along each axis changed the highest line's Grüneisen parameter by 3% or less in 18, and by 10 and 14% in the other two.", "The k-points can move a metal's low modes far: in our tests a denser mesh raised one by half in one metal, and made a large imaginary one real in another.", "The values leave out spin–orbit coupling."], "caution": "Some of these results are doubtful; see the notes after them.", "structure": {"cell": {"a": 8.269, "b": 11.612, "c": 4.052}, "sites": [["Sc", "4g", 0.2818, 0, 0], ["Sc", "4j", 0, 0.2705, 0.5], ["As", "2c", 0.5, 0, 0.5], ["Te", "2d", 0, 0, 0.5], ["Te", "4e", 0.25, 0.25, 0]], "relaxed_in": "r²SCAN", "starting_structure": "a calculated one from the Alexandria database"}, "values": {"highest_mode_slope_cm-1_per_GPa": 4.2, "highest_mode_gruneisen_parameter": 1.2, "least_gruneisen_parameter_of_modes_from_50_cm-1": 0.1, "modes": [{"frequency_cm-1": 58, "symmetry": "B2u", "allowed_in": "infrared", "gruneisen_parameter": 0.1, "slope_cm-1_per_GPa": 0.1, "kinetic_energy_and_motion": "Sc 45%, Te 35%, As 20%"}, {"frequency_cm-1": 63, "symmetry": "B3u", "allowed_in": "infrared", "gruneisen_parameter": 0.1, "slope_cm-1_per_GPa": 0.1, "kinetic_energy_and_motion": "Te 53%, Sc 32%, As 15%"}, {"frequency_cm-1": 66, "symmetry": "B1u", "allowed_in": "infrared", "gruneisen_parameter": 0.1, "slope_cm-1_per_GPa": 0.1, "kinetic_energy_and_motion": "Te 62%, Sc 27%"}, {"frequency_cm-1": 97, "symmetry": "B2u", "allowed_in": "infrared", "gruneisen_parameter": 3.3, "slope_cm-1_per_GPa": 4.5, "kinetic_energy_and_motion": "Te 86%"}, {"frequency_cm-1": 102, "symmetry": "B1u", "allowed_in": "infrared", "gruneisen_parameter": 2.8, "slope_cm-1_per_GPa": 4.1, "kinetic_energy_and_motion": "Te 53%, As 25%, Sc 22%"}, {"frequency_cm-1": 109, "symmetry": "B3u", "allowed_in": "infrared", "gruneisen_parameter": 2.6, "slope_cm-1_per_GPa": 4.1, "kinetic_energy_and_motion": "Te 86%"}, {"frequency_cm-1": 125, "symmetry": "Au", "allowed_in": "neither Raman nor infrared", "gruneisen_parameter": 1.8, "slope_cm-1_per_GPa": 3.1, "kinetic_energy_and_motion": "Te 100%"}, {"frequency_cm-1": 144, "symmetry": "B3u", "allowed_in": "infrared", "gruneisen_parameter": 1.8, "slope_cm-1_per_GPa": 3.8, "kinetic_energy_and_motion": "Te 76%"}, {"frequency_cm-1": 145, "symmetry": "B2u", "allowed_in": "infrared", "gruneisen_parameter": 1.6, "slope_cm-1_per_GPa": 3.4, "kinetic_energy_and_motion": "Te 92%"}, {"frequency_cm-1": 162, "symmetry": "B2g", "allowed_in": "Raman", "gruneisen_parameter": 1.9, "slope_cm-1_per_GPa": 4.3, "kinetic_energy_and_motion": "Sc 100%; stretches Sc–As"}, {"frequency_cm-1": 171, "symmetry": "Ag", "allowed_in": "Raman", "gruneisen_parameter": 1.57, "slope_cm-1_per_GPa": 3.8, "kinetic_energy_and_motion": "Sc 100%; stretches Sc–As"}, {"frequency_cm-1": 175, "symmetry": "B1g", "allowed_in": "Raman", "gruneisen_parameter": 1.86, "slope_cm-1_per_GPa": 4.6, "kinetic_energy_and_motion": "Sc 100%"}, {"frequency_cm-1": 181, "symmetry": "B3g", "allowed_in": "Raman", "gruneisen_parameter": 2.03, "slope_cm-1_per_GPa": 5.2, "kinetic_energy_and_motion": "Sc 100%"}, {"frequency_cm-1": 196, "symmetry": "B1g", "allowed_in": "Raman", "gruneisen_parameter": 1.63, "slope_cm-1_per_GPa": 4.5, "kinetic_energy_and_motion": "Sc 100%"}, {"frequency_cm-1": 209, "symmetry": "Ag", "allowed_in": "Raman", "gruneisen_parameter": 1.02, "slope_cm-1_per_GPa": 3.0, "kinetic_energy_and_motion": "Sc 100%; stretches Sc–As"}, {"frequency_cm-1": 220, "symmetry": "B2u", "allowed_in": "infrared", "gruneisen_parameter": 2.35, "slope_cm-1_per_GPa": 7.3, "kinetic_energy_and_motion": "Sc 72%, Te 27%"}, {"frequency_cm-1": 221, "symmetry": "B3u", "allowed_in": "infrared", "gruneisen_parameter": 2.07, "slope_cm-1_per_GPa": 6.5, "kinetic_energy_and_motion": "Sc 67%, Te 20%"}, {"frequency_cm-1": 222, "symmetry": "B1u", "allowed_in": "infrared", "gruneisen_parameter": 2.12, "slope_cm-1_per_GPa": 6.7, "kinetic_energy_and_motion": "Sc 74%, Te 24%"}, {"frequency_cm-1": 227, "symmetry": "B3u", "allowed_in": "infrared", "gruneisen_parameter": 1.64, "slope_cm-1_per_GPa": 5.3, "kinetic_energy_and_motion": "Sc 54%, As 40%; stretches Sc–As"}, {"frequency_cm-1": 239, "symmetry": "B1u", "allowed_in": "infrared", "gruneisen_parameter": 1.46, "slope_cm-1_per_GPa": 4.9, "kinetic_energy_and_motion": "As 51%, Sc 48%; stretches Sc–As"}, {"frequency_cm-1": 248, "symmetry": "B2u", "allowed_in": "infrared", "gruneisen_parameter": 1.2, "slope_cm-1_per_GPa": 4.2, "kinetic_energy_and_motion": "As 58%, Sc 42%; stretches Sc–As"}], "bulk_modulus_GPa": 70, "percent_change_of_axes_for_1_percent_of_volume": {"a": 0.31, "b": 0.35, "c": 0.34}}, "ground_state": {"method": "r²SCAN", "program": "dft", "energy_above_hull_meV_per_atom": 49, "magnetic_order": "none"}, "notes_on_the_results": {"notes": ["If it's really a metal, free electrons largely hide the infrared lines.", "A separate calculation of its harmonic spectrum, by frozen waves, found no imaginary mode at its own wavevectors."]}, "run_times": {"this_property": ["r²SCAN relaxation in a fixed cell, 6 runs (8 atoms, 432 k-points): from 6 s to 17 s (both of those: 2 steps) on 16 vCPUs, summing to 56 s.", "r²SCAN DFPT Γ-point phonons with their ground state, 3 runs (8 atoms, 432 k-points): 7.2 to 24 min each on 16 vCPUs, summing to 49 min.", "Together these used 13 vCPU-hours."]}}